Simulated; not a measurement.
{"formula": "Pt3Si", "space_group": "Pnma", "property": "Seebeck coefficient against doping and temperature", "of": {"carriers": "holes"}, "method": {"name": "Boltzmann equation at a constant relaxation time, on HSE06's bands with spin–orbit coupling, as our own script fitted them to its levels and r²SCAN's", "program": "The DFT code and BoltzTraP2 26.3.1", "known_error": "In our tests on five undoped semimetals at 300 K, it had the wrong sign in two, and missed the measured coefficients by 8 to 79 μV/K, while it gave another, Fe₂VAl, a false gap of about 1 eV. In later tests with the DFT code on ScAs and WSi₂, whose bands overlap by over 1 eV, it had the right signs, and missed their small coefficients by up to 7 μV/K. Our only test on a doped crystal whose bands overlap by over 0.1 eV in r²SCAN was Cu₃SbSe₄, which is really a semiconductor, and there it missed measured coefficients by up to 370 μV/K."}, "notes": ["BoltzTraP2 interpolated the bands from 769 k-points that symmetry leaves distinct, and misses further points near the edges by about 7 meV.", "Each mass is that of one parabolic band with as many holes and the same conductivity or Seebeck coefficient. Those are of the holes alone, and count the undoped crystal's own among them.", "The values without an axis are for grains of all orientations side by side.", "While one sign of carrier conducts, the coefficient depends on how the relaxation time changes with energy, and not on its length. The second set of values has scattering in proportion to the density of states, which in doped crystals missed measurements by more, nearly always falling short, and sometimes had the wrong sign. Among undoped semimetals it had the measured sign in CoSi, NbP, NbAs, TaAs and ScAs, but on r²SCAN's bands not in Fe₂VAl.", "Doping only moves the Fermi level in the static crystal's bands, which is crude at 10²¹ per cm³. Phonon drag and polarons are left out, and whether the crystal can be so doped or so heated isn't calculated."], "caution": "Some of these results are doubtful; see the notes after them.", "values": {"seebeck_coefficient_microvolt_per_K": null}, "structure": {"cell": {"a": 5.656, "b": 7.574, "c": 5.54}, "sites": [["Pt", "4c", 0.0043, 0.25, 0.0796], ["Pt", "8d", 0.1807, 0.0482, 0.6867], ["Si", "4c", 0.4127, 0.25, -0.0023]], "relaxed_in": "r²SCAN", "starting_structure": "a calculated one from the Materials Project"}, "ground_state": {"method": "r²SCAN", "program": "dft", "energy_above_hull_meV_per_atom": 72, "magnetic_order": "none"}, "notes_on_the_results": {"notes": ["The fit to HSE06's levels misses by more than our check allows. So the figures are only a guide, and aren't counted as this crystal's values.", "The bands are r²SCAN's, corrected by a fit to HSE06's own levels at 62 k-points. Near the edges the fit misses a point that is left out of it by about 36 meV, on average.", "The bands have an overlap of 0.74 eV, against an overlap of 0.61 eV in r²SCAN with spin–orbit coupling. A narrow gap or an overlap can change much with the method, and these results with it. HSE06 was made self-consistent on a thin k-mesh, which can widen a narrow gap by about 0.05 eV.", "Within 0.3 eV of their top, the valence bands have maxima at a point near k = (0.5, 0.4, 0) (2 valleys) and at a point near k = (0.5, 0.4, 0) (2 valleys, 0.09 eV lower). Here k is in the reciprocal axes of the conventional cell. Near the conduction band's bottom the fit misses one of HSE06's own levels by 52 meV. Valleys with a barrier of under 15 meV between them count as one.", "If the real crystal has a gap, even HSE06 may leave it too narrow or closed, since the structure was relaxed without one, which can move the bonds that set it.", "The undoped crystal's own electrons and holes change the coefficient by 10 μV/K or more up to 10²¹ per cm³ at 300 K, up to 10²¹ at 600 K and up to 10²¹ at 900 K, and the second set's often at heavier doping and lower temperature too. Those values hang on the overlap, and on giving electrons and holes the same relaxation time.", "The undoped values hang on the overlap, and the coefficient above all on the assumption that electrons and holes have the same relaxation time.", "The highest power factor is sought among the dopings of 10¹⁷ to 10²¹ per cm³ that give the coefficient the carriers' own sign, and leave the Fermi level within 0.5 eV of the overlap. At 300, 600 and 900 K it is still rising at one of those limits. At 300, 600 and 900 K its coefficient is under 100 μV/K in size, so the carriers' own conduction of heat would leave a poor thermoelectric."]}, "run_times": {"this_property": ["r²SCAN+SOC single point with band energies, 17 runs (16 atoms, 216 k-points): from 37 s (bands at 8 k-points) to 63 s (bands at 61 k-points) on 16 vCPUs (AMD EPYC), summing to 14 min.", "Gaussian-process model of a hybrid's correction to the bands, 5 runs: 2 to 3 s each on 4 vCPUs (AMD EPYC), summing to 12 s.", "HSE06+SOC single point with band energies, 9 runs (16 atoms, 3×3×3 k-mesh, bands at 6 k-points, light settings): 4.4 to 8.3 min each on 32 vCPUs (AMD EPYC), summing to 47 min.", "BoltzTraP2, band interpolation and Boltzmann transport (16 atoms, 14 bands, 769 irreducible k-points): 30 s on 4 vCPUs (AMD EPYC).", "BoltzTraP2, band interpolation and search for valleys (16 atoms, 14 bands, 769 irreducible k-points): 24 s on 4 vCPUs (AMD EPYC).", "Together these used 29 vCPU-hours."]}}